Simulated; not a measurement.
{"property": "adsorption energy", "adsorbate": "CHF3", "adsorbate_name": "trifluoromethane", "adsorbate_formula": "CHF3", "surface": "bare monoclinic HfO₂(001)", "series": ["Adsorption of the fluoromethanes on bare monoclinic HfO₂(001), changing the number of F", "Adsorption of compounds of C on bare monoclinic HfO₂(001), changing the ligands", "Adsorption of CHF3 on monoclinic HfO₂(001), changing how the surface is ended"], "definition": "The energy of the slab with one adsorbate, less those of the relaxed clean slab and the free adsorbate, so that a negative one means binding. It has no zero-point, thermal or spin–orbit term.", "method": "Plane-wave PAW DFT, with a dipole correction and Gaussian smearing of 0.01 eV, extrapolated to none. r²SCAN+rVV10 relaxed the slabs at a cutoff of 570 eV with the Γ point. rev-vdW-DF2, RPBE-D3, HSE06-D3 and ωB97M-V are self-consistent single points on those structures, at 510 eV (570 for ωB97M-V). D3 is the dftd3 library's, with zero damping for RPBE and Becke–Johnson damping for HSE06. The free adsorbate is in a box, at Γ. The DFT code's cutoffs are the middle of a smooth edge, and its single points have its search for lower electronic states. The slab's runs have no spin, and that with the adsorbate was tested for a magnetic state.", "slab": "The slab was cut from the bulk crystal, with 4 trilayers, of which the lowest is held. Its back is bare and relaxed. Its cell has 64 O and 32 Hf, and one adsorbate on one side, which is 0.95 per nm².", "search": "The learned potential PET-MAD with D3 and another learned potential proposed poses from 208 starts and 48 further moves. DFT took a few steps in 10 trials, and went on to relax 3. The search was for the whole molecule, and didn't look for its reactions, whose products may lie much lower. Starts were put in contact, so a barrier may lie between the gas and a structure here.", "known_errors": "Against 25 measured energies of small molecules on bare MgO, TiO₂ and ZnO, r²SCAN+rVV10 passed our check. It missed them by 0.12 eV on average (20% of their mean), always binding too strongly, and changes between like cases by 0.08 eV (23%). The other methods' errors in the energies were 9% in rev-vdW-DF2, 17% in RPBE-D3, 24% in HSE06-D3 and 19% in ωB97M-V. None of those adsorbates had F, so this case counts as unchecked. In 76 adsorptions of molecules on silicon and, less often, its oxide and nitride, mostly weak ones, the mean differences from our values corrected to CCSD(T) were 8% (0.05 eV) for r²SCAN+rVV10, 10% for rev-vdW-DF2, 12% for ωB97M-V, 15% for RPBE-D3 and 17% for HSE06-D3. In 70 random cases, two searches that were at least as thorough as this one differed by over 0.05 eV in five (by up to 1.2 eV, or about 50%), and in a sixth only one of them found a minimum with the molecule whole. So a lower structure is missed in a few per cent or more. In 25 cases, 1.3 to 2 times the area moved the energy by 0.02 eV on average (1%), and 0.19 at most. In 27 cases on nine crystalline faces, a slab half as thick again moved it by 0.01 eV on average (1%) and 0.08 at most, but on rutile TiO₂(110) the thickness moved it by up to 0.3 eV (12%).", "notes": ["The energies here count from a higher, metastable form."], "adsorption_energy_eV": {"r²SCAN+rVV10": -0.74, "rev-vdW-DF2": -0.42, "RPBE-D3": -0.12, "HSE06-D3": -0.56, "ωB97M-V": -0.72}, "agreement": "The 5 functionals agree on the sign. They span 0.62 eV, or 84% of r²SCAN+rVV10's value.", "in_r²SCAN+rVV10": {"geometry": {"about": "A bond here is a distance within 0.4 Å of the sum of two covalent radii, or 0.3 Å with H.", "binding": "2 of its F are each bonded to 1 Hf of the surface. Within the slab 2 Hf–O bonds opened and 2 Hf–O bonds formed.", "bonds_to_the_surface": {"adsorbate F (which had bonds to 1 C) to surface Hf (which had bonds to 6 O)": {"ang": [2.35], "bond_index_ICOBI": [0.2]}, "adsorbate F (which had bonds to 1 C) to surface Hf (which had bonds to 5 O)": {"ang": [2.6], "bond_index_ICOBI": [0.11]}}, "height_of_its_lowest_F_over_the_outermost_O_ang": 0.65, "its_most_changed_bonds_free_and_adsorbed_ang": {"C–F": [[1.338, 1.4], [1.339, 1.305], [1.338, 1.347]], "C–H": [[1.091, 1.087]]}, "largest_move_in_the_slab_but_for_H_ang": {"O": 2.1}, "shortest_distance_to_its_periodic_images_ang": 8.33}, "parts_of_the_energy_eV": {"straining_the_slab": 0.21, "straining_the_adsorbate": 0.08, "joining_the_two_in_those_shapes": -1.03}, "rVV10's_term_within_the_whole_eV": -0.27, "bader_charges_e": {"net_on_the_adsorbate's_atoms": -0.01, "at_its_closest_bonds_before_and_after": {"surface Hf (which had bonds to 6 O)": [2.67, 2.68], "adsorbate F (which had bonds to 1 C)": [-0.67, -0.69], "surface Hf (which had bonds to 5 O)": [2.65, 2.67]}}, "dipole_of_the_free_adsorbate_debye": 1.56, "shift_of_the_vacuum_level_on_adsorption_eV": -0.34, "vibrations": {"about": "Harmonic and unscaled. The slab is fixed. Modes against the surface are rough, and those under 100 cm⁻¹ aren't listed.", "free_per_cm": [3102, 1376, 1375, 1133, 1128, 1125, 696, 503, 503], "adsorbed_per_cm": [3169, 1358, 1335, 1205, 1091, 926, 677, 506, 494, 172, 149], "change_of_zero_point_energy_on_adsorption_eV": 0.03}, "other_relaxed_structures": [{"binding": "1 of its F is bonded to 1 Hf of the surface.", "closest_bonds": ["adsorbate F (which had bonds to 1 C) to surface Hf (which had bonds to 5 O), 2.39 Å"], "energy_from_the_same_zero_eV": -0.69}], "structure": {"about": "In Å, from the slab's nearest atom, with z along the outward normal.", "cell_ang": [[10.179, 0.0, 0.0], [0.0, 10.368, 0.0], [0.0, 0.0, 27.0]], "adsorbate": ["C 1.84 0.29 2.91", "H 2.92 0.15 2.90", "F 1.28 -0.51 1.91", "F 1.52 1.56 2.59", "F 1.25 -0.03 4.03"], "nearest_atoms_of_the_slab": ["Hf 0.00 0.00 0.00", "O 3.90 1.36 1.10", "Hf 2.41 2.69 0.42", "O 1.24 4.03 1.25", "O -0.98 1.31 1.08", "O 1.53 -3.41 1.40", "O 1.62 1.07 -0.68", "O 3.60 -1.32 -0.16", "O 1.17 -1.49 -1.21", "Hf 5.08 0.03 0.24", "O -1.50 -1.28 -0.29", "Hf 3.09 -3.23 0.29", "O 6.20 -1.20 1.38"]}}, "orbital_levels_from_the_vacuum_eV": {"about": "A thin slab's edges differ from a thick crystal's, and may be those of either face. An empty level within 1.2 eV of the vacuum is left out.", "r²SCAN+rVV10": {"clean_slab_over_the_whole_zone": {"highest_filled": -7.39, "lowest_empty": -3.16}, "free_adsorbate": {"highest_filled": -9.95}, "with_the_adsorbate_on_the_mesh": {"highest_filled": -7.06, "lowest_empty": -2.81, "shares_of_those_on_the_adsorbate": [0.0, 0.0]}}, "HSE06": {"clean_slab_over_the_whole_zone": {"highest_filled": -8.09, "lowest_empty": -2.76}, "free_adsorbate": {"highest_filled": -11.04}, "with_the_adsorbate_on_the_mesh": {"highest_filled": -7.79, "lowest_empty": -2.45, "shares_of_those_on_the_adsorbate": [0.0, 0.0]}}}, "runs_below": "They are those on the slab with its adsorbate, and any that ran out of memory. The references' had like inputs, and are left out with their warnings. The first steps were stopped after six on purpose, which the DFT code can call a failure.", "run_times": ["relaxations with a learned potential, and not DFT (101 atoms): 16 s on one shared H100.", "search for poses with the learned potential PET-MAD-S 1.6.0 and D3 (101 atoms): 885 s on 16 vCPUs (AMD EPYC).", "r²SCAN+rVV10 first steps from several poses in the DFT code, 3 runs (101 atoms): 222 to 458 s each on 8 vCPUs (AMD EPYC, Intel Xeon).", "r²SCAN+rVV10 relaxation, 2 runs (101 atoms): 91 to 92 s each on 8 vCPUs (AMD EPYC, Intel Xeon).", "r²SCAN+rVV10 forces at displaced structures, for vibrations, in the DFT code (101 atoms): 675 s on 8 vCPUs (AMD EPYC).", "r²SCAN+rVV10 single point, 2 runs (101 atoms): 137 to 375 s each on 8 vCPUs (AMD EPYC, Intel Xeon).", "rev-vdW-DF2 and RPBE single points (101 atoms): 50 s on 8 vCPUs (Intel Xeon).", "HSE06 single point (101 atoms): 969 s on 8 vCPUs (Intel Xeon).", "ωB97M-V single point (101 atoms): 2,271 s on 8 vCPUs (Intel Xeon)."]}